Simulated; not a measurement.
{"formula": "Y2Sc3In4", "space_group": "Pnma", "property": "electric field gradients and quadrupole couplings", "method": {"name": "r²SCAN", "program": "dft", "known_error": "In our tests on 74 crystals, 83 quadrupole couplings of various elements lay typically 10% from the measured ones, and within 25% four times in five, though small ones can be far off."}, "notes": ["The gradients are for atoms at rest. Vzz is the tensor's principal value of largest size. A coupling is the size of eQVzz/h, for the isotope's tabulated quadrupole moment Q (Stone, IAEA, INDC(NDS)-0833, 2021). A site's number counts its element's sites in the structure's order.", "Spin–orbit coupling is left out, which can move the gradients at and beside In. In our tests it moved some heavy elements' by next to nothing, and Bi's in Bi₂Se₃ by over half."], "caution": "Some of these results are doubtful; see the notes after them.", "values": {"sites": {"Y": {"Vzz_1e21_V_per_m2": 2.18, "asymmetry": 0.91}, "Sc1": {"Vzz_1e21_V_per_m2": -0.75, "asymmetry": 0.08, "isotope": "45Sc", "quadrupole_coupling_size_MHz": 4.02, "highest_NQR_line_MHz": 0.86}, "Sc2": {"Vzz_1e21_V_per_m2": 1.24, "asymmetry": 0.98, "isotope": "45Sc", "quadrupole_coupling_size_MHz": 6.59, "highest_NQR_line_MHz": 1.27}, "In1": {"Vzz_1e21_V_per_m2": 11.5, "asymmetry": 0.26, "Vzz_axis": "towards a neighbouring In", "isotope": "115In", "quadrupole_coupling_size_MHz": 215, "highest_NQR_line_MHz": 35.7}, "In2": {"Vzz_1e21_V_per_m2": -7.06, "asymmetry": 0.09, "Vzz_axis": "towards a neighbouring Sc", "isotope": "115In", "quadrupole_coupling_size_MHz": 132, "highest_NQR_line_MHz": 21.9}, "In3": {"Vzz_1e21_V_per_m2": 6.7, "asymmetry": 0.84, "Vzz_axis": "towards a neighbouring In", "isotope": "115In", "quadrupole_coupling_size_MHz": 125, "highest_NQR_line_MHz": 19.6}}}, "structure": {"cell": {"a": 7.663, "b": 15.09, "c": 7.957}, "sites": [["Y", "8d", 0.0019, 0.0938, 0.1798], ["Sc", "4c", 0.3353, 0.25, 0.9959], ["Sc", "8d", 0.1653, 0.1263, 0.6654], ["In", "4c", 0.2061, 0.25, 0.3603], ["In", "4c", 0.4693, 0.25, 0.6193], ["In", "8d", 0.1732, 0.5409, 0.4607]], "relaxed_in": "r²SCAN", "starting_structure": "a guess, made by putting other elements into another crystal's structure, and relaxing or resizing it with learned potentials"}, "ground_state": {"method": "r²SCAN", "program": "dft", "energy_above_hull_meV_per_atom": 0, "magnetic_order": "none"}, "notes_on_the_results": {"notes": ["By Löwdin's projections, In1's p orbital along the axis of Vzz holds 0.76 electrons, and the two across it 1.00 each on average; In2's p orbital along the axis of Vzz holds 0.99 electrons, and the two across it 0.91 each on average; In3's p orbital along the axis of Vzz holds 0.81 electrons, and the two across it 0.98 each on average. These counts move charge from anions to cations, so they compare only between sites with like neighbours, and to about 0.03 electron. In our tests such counts followed large changes of a gradient, but not always those of about 10%.", "At Y, Sc1 and Sc2, a coarser mesh of k-points may change the gradient by up to a quarter, or by 0.04 × 10²¹ V/m² where it is small.", "Where the asymmetry is near 1, Vzz's sign and axis say little."]}, "run_times": {"this_property": ["r²SCAN single point with electric field gradients, 2 runs (36 atoms): 49 s (64 k-points) and 65 s (120 k-points) on 16 vCPUs (Intel Xeon).", "r²SCAN single point (36 atoms, 100 k-points): 1.7 min on 16 vCPUs (Intel Xeon).", "Together these used 58 vCPU-minutes."]}}